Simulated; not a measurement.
{"formula": "CeSBr3", "space_group": "C2/m", "property": "electric field gradients and quadrupole couplings", "method": {"name": "r²SCAN+U (U = 1 eV on Ce)", "program": "dft", "known_error": "In our tests on 74 crystals, none a known magnet or with a U, 83 quadrupole couplings lay typically 10% from the measured ones, but small ones can be far off, and in four salts with nearly degenerate d orbitals Fe's Mössbauer splittings were mostly 1.6 to 3 times too large."}, "notes": ["The gradients are for atoms at rest. Vzz is the tensor's principal value of largest size. A coupling is the size of eQVzz/h, for the isotope's tabulated quadrupole moment Q (Stone, IAEA, INDC(NDS)-0833, 2021). A site's number counts its element's sites in the structure's order.", "Spin–orbit coupling is left out, which can move the gradients at and beside Ce. In our tests it moved some heavy elements' by next to nothing, and Bi's in Bi₂Se₃ by over half.", "The gradients are those of the magnetic state, whose order, uneven filling of the orbitals or slight distortion can give a site a gradient or an asymmetry that the structure's symmetry forbids. Where it makes a site's atoms differ, the largest is given. An NQR line leaves out the hyperfine field of that order, which would split it.", "The remaining notes are on the crystal's structure and ground state.", "r²SCAN+U can choose the wrong magnetic order, or give one to a crystal that really has none."], "caution": "Some of these results are doubtful; see the notes after them.", "values": {"sites": {"Ce": {"Vzz_1e21_V_per_m2": null}, "S": {"Vzz_1e21_V_per_m2": -17.1, "asymmetry": 0.77, "isotope": "33S", "quadrupole_coupling_size_MHz": 28.6, "highest_NQR_line_MHz": 15.7}, "Br1": {"Vzz_1e21_V_per_m2": -9.82, "asymmetry": 0.96, "Vzz_axis": "along b", "isotope": "79Br", "quadrupole_coupling_size_MHz": 73.3, "highest_NQR_line_MHz": 41.9}, "Br2": {"Vzz_1e21_V_per_m2": 9.41, "asymmetry": 0.9, "Vzz_axis": "at 39° to its shortest bond (to Ce)", "isotope": "79Br", "quadrupole_coupling_size_MHz": 70.2, "highest_NQR_line_MHz": 39.6}}}, "structure": {"cell": {"a": 11.255, "b": 9.029, "c": 7.348, "beta": 123.83}, "sites": [["Ce", "4i", 0.2314, 0, 0.0944], ["S", "4i", 0.452, 0, 0.5795], ["Br", "4i", 0.0528, 0, 0.2824], ["Br", "8j", 0.2105, 0.3099, 0.1835]], "relaxed_in": "r²SCAN+U (U = 1 eV on Ce)", "starting_structure": "a calculated one from the Alexandria database"}, "ground_state": {"method": "r²SCAN+U", "program": "dft", "energy_above_hull_meV_per_atom": 165, "magnetic_order": "ferromagnetic", "kind_of_order_is_decided_in_this_method": false}, "notes_on_the_results": {"notes": ["In 10²¹ V/m², Vzz comes out as +3.24 (asymmetry 0.76) at Ce. That isn't given as a value, since the f shell may be partly filled, and this calculation can't be relied on for which of its orbitals are filled.", "By Löwdin's projections, Br1's p orbital along the axis of Vzz holds 1.84 electrons, and the two across it 1.73 each on average; Br2's p orbital along the axis of Vzz holds 1.71 electrons, and the two across it 1.82 each on average. These counts move charge from anions to cations, so they compare only between sites with like neighbours, and to about 0.03 electron. In our tests an imbalance of under 0.2 electron followed the gradient poorly.", "At S, a coarser mesh of k-points may change the gradient by up to a quarter, or by 0.04 × 10²¹ V/m² where it is small.", "Where the asymmetry is near 1, Vzz's sign and axis say little.", "The remaining notes are on the crystal's structure and ground state.", "The magnetic order is undecided, since the lowest states are too close to rank with confidence.", "The electrons with a U may settle in several states, and this is the lowest that a search found in this cell.", "The crystal comes out as a metal with its U, which suits insulators: a U favours moments, and an order of charges or orbitals that would open a gap can be missed."]}, "run_times": {"this_property": ["r²SCAN+U single point with electric field gradients, 2 runs (10 atoms, spin-polarised): 4.5 min (600 k-points) and 9.8 min (1,408 k-points) on 16 vCPUs (Intel Xeon).", "r²SCAN+U single point (10 atoms, 384 k-points, spin-polarised): 2.8 min on 16 vCPUs (Intel Xeon).", "Together these used 4.6 vCPU-hours."]}}